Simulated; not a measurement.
{"material": "amorphous Sb₃₃As₁₇Se₅₀", "family": "infrared chalcogenide glasses", "design": {"base": "Se", "second": "Sb", "second_percent": 33, "third": "As", "third_percent": 17, "fourth": null, "fourth_percent": 0}, "nominal_atomic_percent": {"As": 17.0, "Sb": 33.0, "Se": 50.0}, "method": "One cell of this glass, which learned potentials quenched from the melt and DFT then relaxed. One cell's values scatter about the glass's. The melts were cooled under a load, which was chosen to bring six trial glasses near their measured densities. So fast a quench leaves more disorder than a real glass has, and the composition may really crystallise or unmix. VASP then calculated the cells in r²SCAN+rVV10 at one k-point, without spin. A cell counts as relaxed if no force is over 0.15 eV/Å. A learned potential proposes how the ions follow a strain or a field, and directions in which it slides are pinned. That can leave one cell's modulus a fifth too high. The moduli are Voigt's averages, an upper bound. Neighbours are counted within 0.4 Å of the sum of their covalent radii but not across four-membered rings, and their means are over the atoms. The mean bond length averages each kind of bond's median. The formation energy is from the elements' crystals and molecules, whose runs had their own cutoff and k-meshes, with no correction. The electrons' responses are plain r²SCAN's. The spectrum is of independent electrons on a finer mesh, with the empty bands raised by HSE06's shift. Tauc's line is fitted where α is 100,000 to 400,000 per cm. The index is at 1550 nm, from that spectrum alone. The index leaves out the defects' absorption, below the Tauc gap or under 0.25 eV in r²SCAN. A nearly gapless cell's index can be a fifth from the others'.", "check_against_measurements": {"summary": "Against measurements on chalcogenide films and glasses, this method's mean error, and its root-mean-square error in a change, were: density 3% low and 4% (32 cases, and 1 with no value); Young's modulus 14% low and 20% (32 cases); index 7% high and 11% (18 cases); dielectric constant κ 4% high and 24% (8 cases, and 2 with no value); Tauc gap 22% low and 29% (27 cases). Over amorphous materials of all sorts, they were 1% high and 2% for 50 bond lengths, and 1% high and 13% for 53 coordination numbers. Between like materials the Tauc gap did no better than predicting no change. There were too few cases to judge dielectric constant κ. No formation energy or thermal conductivity was compared.", "properties": {"density": {"bar": "met", "least_change_taken_as_resolved": "10%"}, "Young's modulus": {"bar": "missed, with an error in a change of 20%, against a bar of 13% and 44% for predicting no change", "least_change_taken_as_resolved": "22%"}, "refractive index": {"bar": "missed, with an error in a change of 11%, against a bar of 3.5% and 22% for predicting no change", "least_change_taken_as_resolved": "13%"}, "mean bond length": {"bar": "missed, with an error in a change of 2.7% among films, against a bar of 2% and 22% for predicting no change", "least_change_taken_as_resolved": "4%"}, "mean coordination number": {"bar": "missed, with an error in a change of 13% (15% among films), against a bar of 10% and 69% for predicting no change", "least_change_taken_as_resolved": "17%"}}, "failed": {"Tauc gap, between like materials": "an error in a change of 29%, against a bar of 9% and 24% for predicting no change"}}, "atoms_in_the_cell": {"As": 17, "Sb": 33, "Se": 50}, "density_g_per_cm3": 5.227, "youngs_modulus_gpa": 21.706, "mean_coordination": 2.68, "mean_bond_length_angstrom": 2.637, "formation_energy_ev_per_atom": -0.117, "static_dielectric_constant": 30.399, "refractive_index": 3.583, "tauc_gap_ev": 1.145, "bulk_modulus_gpa": 17.418, "shear_modulus_gpa": 8.398, "electronic_dielectric_constant": 11.902, "hse06_gap_between_levels_at_gamma_ev": 1.233, "failures": [], "structure_from_the_learned_potential": {"cubic_cell_side_angstrom": 14.219, "positions_angstrom": {"As": [[5.342, 2.776, 0.472], [1.023, 8.441, 5.228], [7.761, 2.724, 11.771], [8.97, 3.03, 1.23], [5.581, 3.139, 6.036], [7.345, 2.085, 2.88], [8.155, 5.31, 4.578], [10.655, 1.265, 1.232], [3.235, 8.949, 4.328], [4.265, 1.558, 3.339], [7.913, 2.876, 5.168], [1.02, 4.192, 9.346], [5.719, 12.528, 13.93], [4.269, 3.942, 4.084], [2.406, 4.278, 5.629], [7.463, 1.687, 13.993], [13.015, 3.162, 9.772]], "Sb": [[13.974, 6.495, 8.646], [4.592, 5.486, 11.695], [13.482, 12.452, 9.992], [12.278, 1.412, 13.336], [12.305, 0.464, 3.234], [9.791, 11.049, 4.695], [3.658, 11.59, 4.784], [6.623, 5.978, 8.623], [3.04, 9.956, 13.624], [4.284, 6.204, 1.939], [2.982, 13.214, 11.547], [7.585, 8.275, 11.689], [10.368, 10.535, 9.403], [11.077, 7.033, 4.916], [11.35, 2.808, 6.152], [9.182, 13.216, 0.891], [13.224, 11.905, 14.176], [6.276, 9.469, 1.973], [1.155, 13.206, 7.755], [0.018, 7.164, 14.102], [10.783, 8.751, 0.995], [2.06, 9.618, 9.741], [6.829, 11.295, 8.145], [13.755, 9.571, 3.278], [4.483, 8.7, 6.661], [0.759, 5.935, 4.241], [2.819, 1.341, 8.621], [1.592, 3.047, 13.283], [11.013, 6.419, 12.219], [7.044, 1.153, 8.522], [13.439, 12.783, 5.527], [1.012, 1.998, 5.078], [10.624, 1.1, 10.225]], "Se": [[13.153, 3.024, 3.881], [4.668, 11.524, 1.668], [1.998, 1.224, 2.804], [3.798, 14.1, 13.845], [9.314, 6.054, 6.573], [9.707, 7.589, 10.272], [12.432, 8.665, 12.769], [5.015, 8.052, 0.026], [8.868, 9.83, 7.32], [10.288, 5.066, 3.381], [9.561, 2.476, 8.316], [2.189, 8.141, 11.954], [11.284, 12.919, 8.476], [8.028, 10.441, 0.431], [2.433, 7.497, 8.333], [5.072, 11.101, 12.071], [11.695, 5.049, 9.231], [13.716, 9.955, 9.22], [1.35, 8.816, 1.386], [0.988, 11.58, 12.376], [6.314, 4.92, 0.953], [4.592, 0.897, 5.702], [9.328, 8.687, 3.562], [4.779, 14.058, 9.401], [4.544, 2.955, 12.373], [13.291, 1.838, 7.712], [10.097, 3.199, 12.027], [12.11, 10.411, 5.755], [1.422, 5.032, 11.543], [9.259, 6.94, 14.132], [12.492, 6.872, 1.896], [10.486, 0.588, 5.114], [14.072, 0.092, 0.519], [2.981, 11.426, 7.357], [7.973, 13.422, 7.15], [7.235, 5.607, 11.682], [5.908, 8.299, 9.62], [4.534, 4.553, 9.265], [11.358, 12.401, 12.533], [7.667, 13.907, 2.971], [6.129, 10.619, 5.341], [8.08, 0.334, 10.879], [13.367, 5.463, 6.29], [2.212, 4.959, 1.048], [13.307, 3.675, 14.076], [5.603, 6.443, 6.156], [8.227, 11.263, 10.599], [11.079, 12.095, 2.39], [0.801, 11.919, 3.655], [1.398, 1.144, 10.909]]}}, "structure_relaxed_by_dft": {"cubic_cell_side_angstrom": 14.318, "positions_angstrom": {"As": [[5.29, 2.757, 0.374], [0.997, 8.603, 5.263], [7.721, 2.654, 11.893], [8.954, 2.969, 1.145], [5.669, 3.46, 6.007], [7.336, 2.134, 2.906], [8.327, 5.354, 4.436], [10.846, 1.438, 1.557], [3.198, 9.074, 4.287], [4.184, 1.66, 3.497], [7.957, 3.016, 5.17], [1.001, 4.256, 9.461], [5.785, 12.616, 14.04], [4.308, 4.134, 4.033], [2.605, 4.713, 5.69], [7.406, 1.579, 14.089], [13.103, 3.345, 10.126]], "Sb": [[14.208, 6.638, 8.87], [4.708, 5.449, 11.727], [13.71, 12.62, 9.78], [12.297, 1.258, 13.615], [12.489, 0.023, 3.907], [9.694, 10.785, 4.511], [3.407, 11.732, 4.709], [6.765, 6.186, 8.644], [3.054, 10.029, 13.656], [4.301, 6.282, 1.807], [2.994, 13.219, 11.71], [7.663, 8.231, 11.867], [10.542, 10.416, 8.984], [11.297, 6.92, 4.619], [11.429, 2.938, 6.356], [9.427, 13.527, 1.101], [13.393, 12.037, 0.095], [6.348, 9.501, 1.89], [1.147, 13.683, 7.574], [0.07, 7.123, 14.1], [10.865, 8.785, 0.799], [2.199, 9.717, 9.716], [6.916, 11.427, 8.268], [13.895, 9.58, 3.17], [4.595, 8.941, 6.56], [0.699, 6.073, 4.383], [2.859, 1.383, 8.944], [1.591, 3.004, 13.424], [11.075, 6.36, 12.159], [6.922, 1.132, 8.51], [13.412, 12.275, 5.867], [1.186, 2.386, 5.669], [10.412, 1.064, 10.126]], "Se": [[13.318, 2.876, 4.377], [4.751, 11.565, 1.661], [1.863, 1.287, 3.413], [3.831, 14.169, 13.982], [9.5, 6.22, 6.4], [9.759, 7.703, 10.333], [12.592, 8.512, 12.608], [5.101, 8.12, 14.231], [8.701, 9.813, 7.18], [10.444, 4.774, 3.374], [9.285, 2.636, 8.444], [2.305, 8.224, 11.927], [11.588, 12.841, 8.12], [8.176, 10.611, 0.55], [2.41, 7.537, 8.34], [5.161, 11.227, 12.149], [11.737, 5.142, 9.395], [13.998, 10.098, 9.157], [1.387, 8.835, 1.289], [0.931, 11.622, 12.494], [6.265, 4.939, 0.739], [4.721, 1.206, 5.855], [9.458, 8.434, 3.225], [4.719, 14.015, 9.559], [4.662, 2.878, 12.324], [12.991, 1.776, 8.231], [10.148, 2.884, 12.072], [11.907, 9.971, 5.592], [1.615, 5.007, 11.66], [9.273, 7.005, 14.139], [12.516, 6.817, 1.621], [10.46, 0.723, 5.365], [14.213, 0.105, 0.682], [2.82, 11.732, 7.292], [8.05, 13.535, 7.236], [7.39, 5.609, 11.623], [5.924, 8.372, 9.778], [4.688, 4.67, 9.251], [11.368, 12.652, 13.009], [7.739, 14.103, 3.122], [6.011, 10.88, 5.388], [7.861, 0.348, 10.911], [13.524, 5.633, 6.519], [2.201, 5.008, 1.037], [13.52, 3.615, 14.226], [5.855, 6.747, 6.146], [8.661, 11.402, 10.409], [11.192, 12.196, 2.629], [0.703, 11.919, 3.544], [1.367, 1.053, 11.124]]}}, "run_times": ["melt and quench on a learned NEP in LAMMPS, and an anneal on PET-MAD-S 1.6, 6 runs (100 atoms): 1,118 to 1,229 s each on 4 vCPUs (AMD EPYC).", "r²SCAN+rVV10 relaxation in VASP, 6 runs (100 atoms): 502 to 1,097 s each on 16 vCPUs (AMD EPYC, Intel Xeon).", "r²SCAN response to a field in VASP, 4 runs (100 atoms): 1,803 to 2,129 s each on 16 vCPUs (AMD EPYC).", "r²SCAN+rVV10 force constants in VASP, 4 runs (100 atoms): 395 to 721 s each on 16 vCPUs (AMD EPYC, Intel Xeon).", "r²SCAN+rVV10 elastic constants in VASP, 6 runs (100 atoms): 589 to 1,351 s each on 16 vCPUs (AMD EPYC, Intel Xeon).", "HSE06 levels in VASP, 4 runs (100 atoms): 157 to 223 s each on 16 vCPUs (AMD EPYC, Intel Xeon).", "r²SCAN optical spectrum in VASP, 4 runs (100 atoms): 370 to 749 s each on 16 vCPUs (AMD EPYC, Intel Xeon)."]}